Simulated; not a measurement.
{"formula": "VCr5Ir6", "space_group": "Immm", "property": "Mössbauer parameters", "of": {"nucleus": "193Ir"}, "method": {"name": "r²SCAN", "program": "dft", "known_error": "These runs use the DFT code's usual PAW data, as the ground state did."}, "notes": ["The hyperfine field rests on the calculated magnetic order, leaves out its orbital and dipolar parts, which can be as large, and isn't given as a value. It has hardly been tested at this nucleus, and may be several times off.", "Spin–orbit coupling is left out, which can move the gradients at and beside Ir. In our tests it moved some heavy elements' by next to nothing, and Bi's in Bi₂Se₃ by over half.", "The gradients are those of the magnetic state, whose order, uneven filling of the orbitals or slight distortion can give a site a gradient or an asymmetry that the structure's symmetry forbids.", "The remaining notes are on the crystal's structure and ground state.", "r²SCAN puts the magnetic metals Cr, Fe and Co too low in energy beside many of their compounds, so one that has been made can seem unstable, most of all where that element is among its competing phases.", "r²SCAN can give a metal moments that are too large, or that the real one lacks, and can choose the wrong order.", "r²SCAN's large moments on Cr made several metals' volumes over 5% too large in our tests."], "structure": {"cell": {"a": 3.875, "b": 7.276, "c": 11.607}, "sites": [["V", "2a", 0, 0, 0], ["Cr", "2d", 0.5, 0, 0.5], ["Cr", "4i", 0, 0, 0.3386], ["Cr", "4j", 0.5, 0, 0.1761], ["Ir", "4h", 0, 0.2639, 0.5], ["Ir", "8l", 0, 0.2426, 0.1662]], "relaxed_in": "r²SCAN", "starting_structure": "a calculated one from the Alexandria database"}, "values": {"sites": {"Ir1": {"isomer_shift_mm_per_s": 1.16, "quadrupole_splitting_mm_per_s": 1.8, "Vzz_1e21_V_per_m2": 11.6, "asymmetry": 0.15, "Vzz_axis": "along b", "contact_hyperfine_field_T": null}, "Ir2": {"isomer_shift_mm_per_s": 1.16, "quadrupole_splitting_mm_per_s": 1.5, "Vzz_1e21_V_per_m2": 9.72, "asymmetry": 0.06, "Vzz_axis": "at 39° to its shortest bond (to Cr)", "contact_hyperfine_field_T": null}}, "mean_isomer_shift_mm_per_s": 1.16}, "ground_state": {"method": "r²SCAN", "program": "dft", "energy_above_hull_meV_per_atom": 2, "magnetic_order": "antiferromagnetic"}, "notes_on_the_results": {"notes": ["The parameters are for atoms at rest. Velocities are for the γ ray of 73 keV. The splitting has the sign of eQVzz, for the ground level's tabulated quadrupole moment Q of +751 mb (Stone, IAEA, INDC(NDS)-0833, 2021). A site's number counts its element's sites in the structure's order.", "At Ir1 the calculation gives a contact hyperfine field of size 27.6 T.", "At Ir2 the calculation gives a contact hyperfine field of size 12.8 T.", "By Löwdin's projections in the DFT code, Ir1's d orbitals hold 7.95 electrons, and dxy + dx²−y² − (dxz + dyz)/2 − dz² is −0.07, with z along the axis of Vzz; Ir2's d orbitals hold 7.95 electrons, and dxy + dx²−y² − (dxz + dyz)/2 − dz² is −0.05, with z along the axis of Vzz. These counts move charge from anions to cations, so they compare only between sites with like neighbours, and to about 0.03 electron. A positive imbalance makes Vzz more positive, but uneven p orbitals, which aren't counted, often outweigh it.", "The isomer shift is against Ir metal, from the density at the nucleus by a straight line that is fitted to the measured shifts of 7 sites. So few sites make the known error itself unsure, and five of them are complex ions, which we calculated in salts of our own choice."]}, "run_times": {"this_property": ["r²SCAN single point with electric field gradients (24 atoms, 576 k-points, spin-polarised): 3.8 min on 16 vCPUs (Intel Xeon).", "r²SCAN single point with electric field gradients on a coarser k-mesh as a check (24 atoms, 270 k-points, spin-polarised): 3.8 min on 16 vCPUs (Intel Xeon).", "r²SCAN single point (24 atoms, 270 k-points, spin-polarised): 62 s on 16 vCPUs (AMD EPYC).", "Together these used 2.3 vCPU-hours."]}}